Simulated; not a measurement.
{"formula": "LiBS2O8", "space_group": "Pc", "property": "relaxed structure and formation energy", "method": {"name": "r²SCAN", "program": "dft", "known_error": "On oxides and halides in our tests, it missed measured formation enthalpies by 0.07 eV per atom and volumes by 1% on average. Its competing phases and elements may have used one too. Put on one zero, their energies agreed within 0.13 meV per atom in nine of ten, but about one magnetic run in fifty ended in another state."}, "notes": ["A learned potential took the relaxation's first steps, and DFT finished it. No distortion of lower symmetry was looked for, except any that an order of spins or orbitals brings, so the crystal may be unstable against one.", "The hull is built from a list of measured and predicted phases of these elements, in the same method. Most of those were relaxed by a learned potential and then loosely by DFT, which in a few left the potential's cell as it was.", "A label such as Li1 counts that element's sites, in the structure's order.", "Our list of phases has no other structure of this formula, so none was compared.", "The gap in r²SCAN is typically 20 to 30% too narrow, by our tests."], "values": {"formation_energy_eV_per_atom": -1.772, "energy_above_hull_meV_per_atom": 0, "cohesive_energy_eV_per_atom": 4.81, "band_gap_eV": 7.3, "gap_is_direct": false, "least_direct_gap_eV": 7.32, "density_g_per_cm3": 2.28, "volume_Å3_per_atom": 12.72, "magnetic_order": "none", "dimensions_of_bonding": 3, "is_polar": true, "nearest_neighbours_Å": {"S–O": 1.43, "B–O": 1.46, "Li–O": 1.91}, "neighbours": {"Li1": "4 O (1 at 1.91 and 3 at 1.94 Å) [LiO₄ tetrahedron, angles 102 to 117°]", "Li2": "4 O (2 at 1.96, 1 at 1.97 and 1 at 1.99 Å) [LiO₄ tetrahedron, angles 98 to 124°]", "B1 and B2": "4 O at 1.46 to 1.47 Å", "S1, S2, S3 and S4": "4 O at 1.43 to 1.54 Å", "O1, O4, O5, O8, O9, O12, O14 and O15": "1 B at 1.46 to 1.47 Å and 1 S at 1.53 to 1.54 Å (B–O–S 127 to 131°)", "O2, O3, O6, O7, O10, O11, O13 and O16": "1 S at 1.43 to 1.44 Å and 1 Li at 1.91 to 1.99 Å"}, "lowest_mixture_of_other_formulas": [{"formula": "B2S2O9", "space_group": "C2", "share_of_atoms": 0.542, "formation_energy_eV_per_atom": -1.733, "structure_is_from": "the Materials Project"}, {"formula": "Li2S2O7", "space_group": "Pnma", "share_of_atoms": 0.458, "formation_energy_eV_per_atom": -1.769, "structure_is_from": "the Materials Project"}], "energy_above_that_mixture_meV_per_atom": -22}, "structure": {"cell": {"a": 7.663, "b": 9.401, "c": 8.484, "beta": 92.72}, "sites": [["Li", "2a", 0, 0.1244, 0], ["Li", "2a", 0.4849, 0.3319, 0.8343], ["B", "2a", 0.4963, 0.1469, 0.3625], ["B", "2a", 0.9812, 0.3981, 0.4844], ["S", "2a", 0.3356, 0.3768, 0.4791], ["S", "2a", 0.4091, 0.0576, 0.0633], ["S", "2a", 0.8484, 0.1612, 0.345], ["S", "2a", 0.8825, 0.3887, 0.787], ["O", "2a", 0.1537, 0.4283, 0.4249], ["O", "2a", 0.2267, 0.0334, 0.0269], ["O", "2a", 0.337, 0.3234, 0.6378], ["O", "2a", 0.3569, 0.2535, 0.3618], ["O", "2a", 0.447, 0.0417, 0.241], ["O", "2a", 0.4553, 0.4888, 0.4472], ["O", "2a", 0.4813, 0.1877, 0.0062], ["O", "2a", 0.5162, 0.0706, 0.5121], ["O", "2a", 0.6611, 0.2197, 0.3347], ["O", "2a", 0.7122, 0.3375, 0.738], ["O", "2a", 0.8501, 0.0149, 0.3923], ["O", "2a", 0.8539, 0.4764, 0.3837], ["O", "2a", 0.9271, 0.1965, 0.2002], ["O", "2a", 0.9371, 0.2459, 0.4815], ["O", "2a", 0.9779, 0.4489, 0.647], ["O", "2a", 0.9967, 0.2917, 0.8718]], "relaxed_in": "r²SCAN", "before_relaxation": {"source": "a calculated one from the Materials Project", "space_group": "Pc", "cell": {"a": 7.793, "b": 9.554, "c": 8.58, "beta": 92.32}, "sites": [["Li", "2a", 0, 0.1236, 0], ["Li", "2a", 0.4843, 0.3318, 0.8347], ["B", "2a", 0.4957, 0.1466, 0.3628], ["B", "2a", 0.981, 0.3976, 0.4832], ["S", "2a", 0.3347, 0.3763, 0.4799], ["S", "2a", 0.4081, 0.0584, 0.0632], ["S", "2a", 0.8468, 0.1618, 0.3447], ["S", "2a", 0.8833, 0.388, 0.7871], ["O", "2a", 0.1537, 0.425, 0.4261], ["O", "2a", 0.2275, 0.0341, 0.0302], ["O", "2a", 0.337, 0.3233, 0.6376], ["O", "2a", 0.3597, 0.2544, 0.3624], ["O", "2a", 0.4472, 0.0436, 0.2402], ["O", "2a", 0.4497, 0.4893, 0.4469], ["O", "2a", 0.4802, 0.1865, 0.0048], ["O", "2a", 0.5132, 0.0696, 0.5115], ["O", "2a", 0.6602, 0.2176, 0.3367], ["O", "2a", 0.7136, 0.3389, 0.7418], ["O", "2a", 0.8523, 0.0176, 0.3943], ["O", "2a", 0.8581, 0.4776, 0.383], ["O", "2a", 0.9228, 0.1963, 0.1995], ["O", "2a", 0.9334, 0.248, 0.4787], ["O", "2a", 0.9758, 0.4469, 0.6456], ["O", "2a", 0.9965, 0.2916, 0.8703]]}}, "notes_on_the_results": {"notes": ["Through its 4 O, each Li shares corners with 4 S. Through its 4 O, each B shares corners with 4 S. Through its 4 O, each S shares corners with 2 Li and 2 B.", "The formation energy is relative to bcc Li, α-rhombohedral B, orthorhombic S₈ and O₂ molecules.", "The relaxed crystal is itself among the listed phases, one from the Materials Project, and the Materials Project or the COD lists a sample in its space group.", "No moments survive from a start with parallel spins.", "The band gap is indirect, from a point near k = (0.3, 0.5, −0.3) to Γ. The least direct gap lies at Γ. Here k is in the reciprocal axes of the conventional cell."]}, "run_times": {"relaxation_and_ground_state": ["The learned potential PET-MAD, first guess at the structure, which DFT may not use (48 atoms): 32 s on 4 vCPUs (AMD EPYC).", "r²SCAN single point, 2 runs (48 atoms): 21 s (16 k-points, spin-polarised) and 50 s (72 k-points) on 16 vCPUs (Intel Xeon).", "r²SCAN relaxation (48 atoms, 16 k-points, 7 steps): 30 s on 16 vCPUs (Intel Xeon).", "r²SCAN single point with band energies, 2 runs (48 atoms, 16 k-points): 24 s (bands at 15 k-points) and 50 s (bands at 69 k-points) on 16 vCPUs (AMD EPYC).", "Together these used 49 vCPU-minutes."]}}